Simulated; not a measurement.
{"film": "Ir", "face": "Ir(100)", "precursor": "Ir(hfac)(CO)2", "co_reactants": ["H2"], "abbreviations": {"Hhfac": "hexafluoroacetylacetone (enol), C5H2O2F6", "hfac": "hexafluoroacetylacetonate, C5HO2F6"}, "about": "A calculated cycle of thermal atomic layer deposition (ALD), in growth on one face of the film itself, so it says nothing of nucleation on another material. Its values are calculated, and use a measurement only where they say so. The precursor and the process may never have been tried, and volatility wasn't calculated. * marks an adsorbed species, (g) a gas and (s) a solid. Formulas show which atoms are joined, and no multiple bonds.", "caveat": "In rev-vdW-DF2's tests of this slab with Cl, CO and an adatom, a finer k-mesh than the energies' moved an energy of adsorption by up to 0.009 eV (0.5%), a wider cell (where the site was the same) by 0.02 eV (0.9%), and more held layers by 0.06 eV (3.3%), where the percentages are of those energies' mean size. This face is as it was cut. A real clean Ir(100) takes on a denser, nearly hexagonal top layer, which many adsorbates undo, and which wasn't calculated.", "series": ["Thermal ALD on Ir(100) with H2, in which the metal's precursor changes", "Thermal ALD on Ir(100) from Ir(hfac)(CO)2, in which the co-reactant changes", "Thermal ALD from Ir(hfac)(CO)2 and H2, in which the film or its face changes"], "conditions": "Ir(hfac)(CO)2 at 10 Pa for 2 s, then H2 at 100 Pa for 10 s, each followed by 5 s in vacuum.", "method": {"slab": "The slab was cut from the crystal at rev-vdW-DF2's lattice (a = 3.859 Å), and is 7.7 Å thick, with its lowest 60% of atoms held. In rev-vdW-DF2 its surface energy is 22% above that of the lowest face that was tried, (111).", "dft": "Plane-wave PAW DFT in our DFT code. Each adsorbed fragment and each step was calculated alone on a slab about 11 to 14 Å wide. Learned potentials proposed poses and paths, and rev-vdW-DF2 gave the structures and the adsorbates' harmonic vibrations. r²SCAN+rVV10, optB88-vdW and RPBE are single points on those. optB88-vdW is close kin to rev-vdW-DF2, so their agreement shows little. RPBE has no dispersion, and can leave a molecule unbound on those structures, which acts as a false barrier to its landing, so its kinetics means little for bulky precursors.", "network": "The steps were listed by rule: the loss of each ligand, the scissions of small fragments, chosen transfers of H and of ligands, and the ways to volatile products. A step outside that list may be faster. A metal complex or silane that any of our cycles doses is taken only in the pose in which it lands, even where a step makes it on the face. Some have a form that is lower by 0.2 to about 2 eV, so such a step can be far too slow. A larger ligand breaks down only by the one or two routes that a rough search with the learned potential PET-MAD found easiest, and takes H in one order. That choice matters: for one Ru precursor, adding other cycles' carbon fragments cut the growth 7 to 600 times, and the precursor's own deposition thousands of times.", "rates": "Harmonic transition-state theory, on the adsorbates' own modes less a saddle's lowest, with those under 50 cm⁻¹ raised to that, and ideal gases with their full entropy. There's no tunnelling, and equivalent paths count once. Diffusion and a molecule's landing in its adsorbed state are assumed to have no barrier. An atom joins or leaves a solid, with no barrier, as a bare adatom. On a flat face a lone one usually lies well above the solid, so the last ligand may leave more easily at a real step or island. A metal atom can also do so with one of the face's O, as at a kink, and in a further run with one halogen. Either can give etching, which may or may not be real. Where DFT's layers of a compound film's own elements, or of Al or Zn, gather into islands, atoms also pass straight between those and the solids, which can speed etching as well as growth, though a step's values are a lone adatom's. Other atoms first have to leave theirs.", "simulation": "Our own mean-field rate equations, with 15 sites a nm² and nothing fitted to measurements, ran from the clean face for up to 100 cycles. Residues can go on building up for thousands, so even a growth that isn't marked as still changing may later fall, or stop. By-products never return, one with a metal, Si or B but no C or H leaves no faster than its vapour pressure in that functional allows (where it isn't also a reactant, and the calculated solids and 100 Pa of O2 can make it up; RPBE's is often many powers of ten above the others', and can give false etching), and the face keeps its structure. In a cycle, residues stay on top and block the face, and a solid that their chemical potentials favour is only noted. The precursor was also run by itself, on the steps that all its cycles on this face share, and once more with its metal's carbides, nitrides, oxides and phosphides free to grow and one atomic layer of the film within reach. Any carbon of its own can also become graphite, with no barrier, in a third such run, and in no other. In those three its own O, and its N except on a nitride, are crowded as its other fragments are. No other solid has a surface of its own, so the model can miss the growth of an oxide that ends a real window. The cycles ended sooner only where they repeated exactly, or were very slow to integrate. Any others are marked as still changing if their deposit varied by over 5% plus 0.005 atoms a nm² in the last 30, unless they swing. A swing's mean can depend on the time steps. Bare foreign adatoms that are under 1e-20 a site name no solid, unless the face also holds islands of them, or bare carbon chains.", "crowding": "A fragment's binding weakens as in DFT's layers of it, or of one with the same two or more atoms other than H, and steeply beyond the densest, which a small cell can make too sharp for a large ligand. Any other, and NH3, is raised by the layer's spreading pressure times its van der Waals footprint, and if it's volatile by at most its binding. Any attraction in DFT's layers is left out, unless single atoms gather into islands. A gas with a calculated vapour pressure counts as volatile above 1e-4 Pa, a sharp switch that can itself start or stop the growth. Only this cycle's own layers lend their curves, so another cycle on this face may crowd the same fragment differently. A molecule that may lie on top of the layer takes almost no room, so one that evaporates slowly can pile up past a layer. A metal complex's saddle is raised as its reactants are, and any other by the mean of its two sides. There are no hydrogen bonds between unlike species, so NH3 and H2O are hindered too much. In 5678 of our rev-vdW-DF2 calculations of a fragment or a saddle in a layer of another, made after this rule was chosen, the mean rise was 0.52 eV, and 0.80 eV by this rule, whose mean error was 0.50 eV (77% of the rises' mean size). 40% of those layers were of O, CO, Cl or F, and 75% on pure metals. A full layer can jam, since a step's products need their whole size in it, which can give a false lack of growth. Growth can be very sensitive to those sizes: making one residue 7% smaller cut one cycle's a hundredfold, and giving fragments that differ only in H their own sizes, in place of one, moved some onsets by over 200 K, in several functionals alike. The model also assumes that H crowds only H, that bare metal atoms crowd only each other, that a co-reactant's own O, N, halogen, Si, B, Al or Zn species crowd only each other (but for O beside a halide or oxide precursor), and that all the rest crowd each other. In DFT's layers those groups do crowd each other. The assumption stands in for a real layer's defects and for reactions on top of it, so the groups' amounts can add up to more than a real face holds. One further run has a single group. Where a layer was calculated in two cells, and its lone fragment binds more strongly in the wider one than in the narrower, that gain is left out, as is any smaller repulsion."}, "checks_against_measurements": ["This model missed our pass mark against published processes (70% of each outcome right, and temperatures within 50 K, better than guessing their median and 75% in order). So did an earlier version, whose cases guided its changes. It ran at its own doses, on flat faces, and is fitted to no case, but wasn't built blind to any. Growth counted, self-limited or not, at any temperature that the paper tried, unless one foreign solid stayed favoured. The figures are rev-vdW-DF2's. Its new cases are too few for a pass. Of 6 processes that grew the metal, it grew it in 3, but all of those are just old cases with one more dose. In 6 that grew an oxide or a nitride, it grew no metal, but nothing else either. For 7 precursors, its temperatures of decomposition were a mean 219 K from the published ones (42% of the absolute temperature; +162 K with its sign), or 120 K (23%; +40 K) if their carbon can become graphite, against 85 K for guessing their median. Many of the published ones are only upper bounds, and one is disputed. On the old cases, which are no test of the changes, it grew the metal in 19 of the 24 that did (RPBE in 4, and rev-vdW-DF2 in 2 if every adsorbate crowds every other), and wrongly in 3 of the 11 that didn't. It was off by 78 K (16%; +58 K) in 18 lowest reported temperatures of growth, against 47 K for guessing, and by 267 K (50%; +255 K) in 8 of decomposition, or 126 K (24%; +37 K) with graphite, against 86 K. Temperatures outside 50 to 650 °C count as those ends, and without graphite 9 of the 15 precursors didn't decompose below 650 °C. Most of the processes that grew the metal burn the ligands of Ru, Rh or Ir, and none confirms the model's growth from a chloride, or of a silicide or an aluminide.", "The model also missed our pass mark on published processes for Co, Cu, Ni, Pt, W and four nitrides, with no silicide or aluminide among them. They were listed beforehand, but the model was then changed after runs on closely related cycles, and a few weren't calculated. In rev-vdW-DF2 it grew the metal in 13 of 15 that did (7 if every adsorbate crowds every other, and 4 in RPBE), though two of those were only a Cu precursor's own decomposition. The count stayed at 13 until more of nitrogen's steps were added, which made it 14, but that came after these results had been seen, so the gain is no test. It grew the metal in just 2 of 12 more that had been set aside as poorer tests. It grew a conducting nitride in 2 of 10 that did, and only from 450 °C. Of 28 that gave an oxide, another nitride or nothing, it wrongly grew the conductor in 11 (4 with that crowding), and nothing in 14. With O₂ or O₃ as the only co-reactant, all 12 processes of Co, Cu, Ni and W really gave oxides, but it gave the metal in 7. It was off by a mean 122 K (23% of the absolute temperature; +89 K with its sign) in 11 lowest reported temperatures of growth, most of all on the nitrides, against 79 K for guessing their median. In 11 temperatures of decomposition, many only bounds and none on Cu or Ni, it was off by 264 K (51%; +264 K), or 135 K (26%; +84 K) with graphite, against 66 K. Those figures count as 650 °C the 2 that didn't grow below that, and the 7 that didn't decompose (1 with graphite).", "Against the tabulated enthalpies of 26 whole reactions of 12 precursors (halides, carbonyls and RuO₄), for each molecule of precursor, the mean absolute error was 1.57 eV (47% of the mean size) in rev-vdW-DF2, 1.59 (47%) in r²SCAN+rVV10, 1.94 (57%) in optB88-vdW and 1.76 (52%) in RPBE. Every one was too far uphill in every method, so the methods' spread doesn't show this error. VASP repeated three of them in all but RPBE, and was a further 0.05 to 0.36 eV uphill (2% to 13% of the error). In rev-vdW-DF2, 93 differences between them of over 0.3 eV (5.1 on average) were 15% off, and 95% had the right sign. So rev-vdW-DF2 missed our pass mark (0.5 eV and 15%). For 3 that burn two precursors' ligands, the mean absolute error was 5.53 eV (8.9% of the mean size) in rev-vdW-DF2, 4.46 (7.1%) in r²SCAN+rVV10, 5.67 (9.1%) in optB88-vdW and 4.88 (7.8%) in RPBE. So rev-vdW-DF2 missed our pass mark (the same).", "Against 15 barriers of small molecules on Ru, Rh, Ir and NiAl, derived from measurements (three are those of functionals that match molecular beams, one of them RPBE), the mean absolute error was 0.41 eV (46% of the mean size) in rev-vdW-DF2, 0.50 (55%) in r²SCAN+rVV10, 0.35 (39%) in optB88-vdW and 0.16 (18%) in RPBE. On average rev-vdW-DF2 put the 7 from the gas 0.56 eV (77%) too low, the 5 splittings on the surface 0.29 eV (31%) too low and the 3 recombinations 0.28 eV (22%) too high. In rev-vdW-DF2, 29 differences between them of over 0.2 eV (0.87 on average) were 58% off, and 86% had the right sign. So rev-vdW-DF2 missed our pass mark (0.2 eV and 25%, with differences under 50% off and 85% right in sign). RPBE met it. Trends between faces are barely tested. No measured case had a halogen, a precursor or a large ligand, or was on Mo or a silicide.", "Against 9 binding energies of H, O and small molecules on Ru, Rh and Ir, derived from measurements, the mean absolute error was 0.33 eV (29% of the mean size) in rev-vdW-DF2, 0.49 (43%) in r²SCAN+rVV10, 0.33 (29%) in optB88-vdW and 0.29 (25%) in RPBE. In rev-vdW-DF2, all of them were too strong. RPBE's error is mostly that of NH₃ and two alkanes, which it binds too weakly or not at all. In rev-vdW-DF2, 7 differences between them of over 0.2 eV (0.61 on average) were 25% off, and 100% had the right sign. So rev-vdW-DF2 missed our pass mark (0.2 eV and 25%, with differences under 50% off and 85% right in sign). Trends between faces are barely tested. No measured case had a halogen, a precursor or a large ligand, or was on Mo or a compound."], "this_network": {"fragments": 57, "steps": {"with a saddle": 77, "with no saddle on their lowest proposed path": 3, "with an estimated top": 2, "dropped, since a fragment of theirs falls apart by itself": 2, "left out for want of a value": 1}, "layers": 12, "left_out": ["C2H5* → CH3* + CH2*"]}, "how_steps_are_given": "Each functional's list is the reaction energy and the barrier (electronic, in eV), and log10 of the rate constant per second at 200, 300 and 400 °C. All are for the bare face, and count from reactants that lie apart, so crowding changes them. A rate is the constant times each reactant's coverage, and a landing's is for one site at its dose's pressure. The bonds and the prefactor are rev-vdW-DF2's, and the prefactor goes with the electronic barrier at 300 °C. The lists of fastest steps rank only scissions, chosen transfers and desorption, and not additions or most other reverse steps, which may be faster.", "cycle": {"simulation": "rev-vdW-DF2's at 325 °C", "outcome": "self-limited growth", "its last cycle's balance for each Ir atom, to two figures, without traces but with side reactions, which an endless supply of gas can make huge": "Ir(hfac)(CO)2(g) + 12 H2(g) → Ir(s) + 1.8 CO2(g) + 0.31 CO(g) + 4.8 CH4(g) + 6 HF(g)", "route": "One closed route along that cycle's net flows, for one unit of Ir. Others run beside it, so its net reaction needn't be the balance.", "net": {"reaction": "Ir(hfac)(CO)2(g) + 25/2 H2(g) → Ir(s) + 2 CO2(g) + 5 CH4(g) + 6 HF(g)", "electronic energy, and free energy at 200, 300 and 400 °C with each gas at 1 bar, in eV": {"rev-vdW-DF2": [-10.2, -9.1, -9.23, -9.33], "r²SCAN+rVV10": [-10.87, -9.77, -9.91, -10.0], "optB88-vdW": [-9.86, -8.77, -8.9, -9.0], "RPBE": [-11.54, -10.45, -10.58, -10.67]}, "agreement": "The functionals agree on the sign at 300 °C, where they differ by up to 1.68 eV, or 17% of its mean size.", "by_other_methods": {"about": "Enthalpy at 298 K, partly from measurement. The gases and the solid's free atoms are in each method, in Gaussians, with rev-vdW-DF2's vibrations. The atoms condense by their elements' measured enthalpies of sublimation (CRC Handbook, 2000), and a compound forms from its elements in rev-vdW-DF2. It has no spin–orbit coupling, whose lowering of a heavy atom would put deposition further downhill. No rate or simulation uses it. Against the tabulated enthalpies of 12 reductions of gaseous halides and oxides by H₂, the mean absolute error was 0.46 eV (20% of the mean size) in ωB97M-V, 0.55 (23%) in ωB97M(2) and 0.35 (15%) in CCSD(T). So ωB97M-V missed our pass mark (0.5 eV and 15%). On the 26 reactions by which the slabs' methods were checked, the mean absolute error was 0.72 eV (21% of the mean size) in ωB97M-V, 0.85 (25%) in ωB97M(2) and 0.32 (9.4%) in CCSD(T). On the 3 that burn ligands, the mean absolute error was 1.68 eV (2.7% of the mean size) in ωB97M-V, 1.68 (2.7%) in ωB97M(2) and 0.32 (2.1%) in CCSD(T) (on the 1 that gave a value). No scored case had Rh or Ir.", "enthalpy_at_25_°C_eV": {"CCSD(T)": -9.41, "ωB97M-V": -9.55, "ωB97M(2)": -9.03}}}, "doses": [{"dose": "Ir(hfac)(CO)2", "sum": "Ir(hfac)(CO)2(g) → Ir(s) + 2 CO2(g) + HF(g) + 5 CF*", "steps": [{"step": "Ir(hfac)(CO)2(g) → Ir(hfac)(CO)2*", "rev-vdW-DF2": [-3.51, 0.0, 3.6, 3.5, 3.5], "r²SCAN+rVV10": [-4.24, 0.0, 3.6, 3.5, 3.5], "optB88-vdW": [-3.48, 0.0, 3.6, 3.5, 3.5], "RPBE": [-0.96, 0.0, 3.6, 3.5, 3.5]}, {"step": "Ir(hfac)(CO)2* → Ir(hfac)(CO)* + CO*, with no saddle by assumption", "note": "Many starts of Ir(hfac)(CO)2* fell apart as they relaxed on the learned potential PET-MAD, so the simulation lets it split and rejoin with no saddle, beside any path that has one. DFT didn't test that.", "reaction_energy_eV": {"r²SCAN+rVV10": -0.99, "optB88-vdW": -0.78, "RPBE": -0.8}}, {"step": "Ir(hfac)(CO)* → Ir(hfac)* + CO*", "rev-vdW-DF2": [0.02, 0.42, 8.1, 8.9, 9.5], "r²SCAN+rVV10": [-0.07, 0.46, 7.7, 8.6, 9.2], "optB88-vdW": [0.02, 0.38, 8.6, 9.3, 9.8], "RPBE": [0.12, 8.1, 8.9, 9.4], "bonds_at_the_saddle": "Ir–C 2.54 Å", "log10_prefactor": 12.6}, {"step": "Ir(hfac)* → Ir(CF3C(O)CC(CF3)O)* + H*", "rev-vdW-DF2": [-0.32, 0.82, 6.3, 7.6, 8.6], "r²SCAN+rVV10": [-0.35, 0.86, 5.9, 7.3, 8.3], "optB88-vdW": [-0.29, 0.88, 5.6, 7.0, 8.1], "RPBE": [0.74, 7.1, 8.3, 9.1], "bonds_at_the_saddle": "C–H 1.48 Å", "log10_prefactor": 14.8}, {"step": "Ir(CF3C(O)CC(CF3)O)* → Ir* + CF3C(O)CC(CF3)O*", "rev-vdW-DF2": [0.0, 3.1, 5.0, 6.3], "r²SCAN+rVV10": [-0.06, 1.08, 2.0, 4.0, 5.4], "optB88-vdW": [0.03, 0.89, 4.0, 5.7, 6.9], "RPBE": [0.08, 0.82, 4.8, 6.3, 7.4], "bonds_at_the_saddle": "Ir–O 2.90 Å", "log10_prefactor": 13.5}, {"step": "CF3C(O)CC(CF3)O* → CC(CF3)O* + CF3CO*", "rev-vdW-DF2": [-0.22, 0.98, 3.0, 4.7, 6.0], "r²SCAN+rVV10": [-0.14, 1.1, 1.7, 3.7, 5.1], "optB88-vdW": [-0.19, 0.95, 3.3, 5.0, 6.2], "RPBE": [-0.41, 0.9, 3.8, 5.4, 6.5], "bonds_at_the_saddle": "C–C 2.11 Å", "log10_prefactor": 13.3}, {"step": "CC(CF3)O* → CF3CO* + C*", "rev-vdW-DF2": [-0.89, 0.87, 4.0, 5.6, 6.7], "r²SCAN+rVV10": [-1.04, 0.9, 3.7, 5.4, 6.5], "optB88-vdW": [-0.82, 0.88, 3.9, 5.5, 6.7], "RPBE": [-0.73, 4.5, 6.0, 7.0], "bonds_at_the_saddle": "C–C 2.01 Å", "log10_prefactor": 13.2}, {"step": "CF3CO* → CCF3* + O*", "times": "2", "rev-vdW-DF2": [-0.25, 0.63, 6.6, 7.8, 8.6], "r²SCAN+rVV10": [-0.3, 0.69, 6.1, 7.3, 8.2], "optB88-vdW": [-0.22, 0.6, 7.0, 8.1, 8.8], "RPBE": [-0.25, 0.62, 6.8, 7.9, 8.7], "bonds_at_the_saddle": "O–C 2.03 Å", "log10_prefactor": 13.3}, {"step": "CCF3* → CCF2* + F*", "times": "2", "rev-vdW-DF2": [0.27, 1.05, 2.1, 4.1, 5.4], "r²SCAN+rVV10": [0.21, 1.12, 1.4, 3.4, 4.9], "optB88-vdW": [0.26, 1.02, 2.5, 4.3, 5.6], "RPBE": [1.16, 1.0, 3.1, 4.6], "bonds_at_the_saddle": "C–F 2.10 Å", "log10_prefactor": 13.3}, {"step": "CCF2* → CCF* + F*", "times": "2", "rev-vdW-DF2": [-0.26, 0.69, 5.6, 6.8, 7.7], "r²SCAN+rVV10": [-0.36, 0.71, 5.3, 6.6, 7.5], "optB88-vdW": [-0.33, 0.61, 6.5, 7.5, 8.3], "RPBE": [0.79, 4.5, 6.0, 7.0], "bonds_at_the_saddle": "C–F 1.83 Å", "log10_prefactor": 12.9}, {"step": "CCF* → CF* + C*", "times": "2", "rev-vdW-DF2": [-0.8, 0.99, 2.9, 4.7, 6.0], "r²SCAN+rVV10": [-0.94, 0.96, 3.2, 4.9, 6.2], "optB88-vdW": [-0.71, 1.05, 2.3, 4.2, 5.5], "RPBE": [-0.77, 0.99, 2.9, 4.7, 6.0], "bonds_at_the_saddle": "C–C 1.92 Å", "log10_prefactor": 13.4}, {"step": "CO* + O* → CO2*", "times": "2", "rev-vdW-DF2": [0.86, 0.95, 2.3, 4.0, 5.2], "r²SCAN+rVV10": [0.84, 1.04, 1.4, 3.3, 4.6], "optB88-vdW": [0.95, 1.0, 1.4, 3.2, 4.5], "RPBE": [1.14, 1.14, -0.6, 1.6, 3.1], "bonds_at_the_saddle": "C–O 1.71 Å", "log10_prefactor": 12.4}, {"step": "CO2* → CO2(g)", "times": "2", "rev-vdW-DF2": [0.3, 0.3, 13.0, 13.1, 13.1], "r²SCAN+rVV10": [0.59, 0.59, 10.5, 11.6, 12.3], "optB88-vdW": [0.24, 0.24, 13.0, 13.1, 13.1], "RPBE": [-0.64, 0.0, 13.0, 13.1, 13.1], "log10_prefactor": 15.7}, {"step": "C* + F* → CF*", "times": "3", "rev-vdW-DF2": [0.0, 1.31, -0.9, 1.5, 3.2], "r²SCAN+rVV10": [1.54, -3.4, -0.5, 1.5], "optB88-vdW": [0.03, 1.32, -1.0, 1.5, 3.2], "RPBE": [-0.1, 1.24, -0.1, 2.2, 3.8], "bonds_at_the_saddle": "C–F 1.84 Å", "log10_prefactor": 13.0}, {"step": "F* + H* → HF*", "rev-vdW-DF2": [0.46, 0.9, 4.2, 5.8, 7.0], "r²SCAN+rVV10": [0.71, 1.11, 1.9, 3.9, 5.4], "optB88-vdW": [0.47, 0.92, 4.0, 5.6, 6.8], "RPBE": [0.82, 5.1, 6.5, 7.6], "bonds_at_the_saddle": "F–H 1.29 Å", "log10_prefactor": 13.7}, {"step": "HF* → HF(g)", "rev-vdW-DF2": [0.18, 0.18, 11.1, 11.3, 11.4], "r²SCAN+rVV10": [0.25, 0.25, 10.4, 10.7, 10.9], "optB88-vdW": [0.2, 0.2, 10.9, 11.1, 11.3], "RPBE": [0.04, 0.04, 12.6, 12.5, 12.5], "log10_prefactor": 12.9}, {"step": "Ir* → Ir(s)", "reaction_energy_eV": {"rev-vdW-DF2": -0.85, "r²SCAN+rVV10": -0.91, "optB88-vdW": -0.74, "RPBE": -0.7}}]}, {"dose": "H2", "sum": "25/2 H2(g) + 5 CF* → 5 CH4(g) + 5 HF(g)", "steps": [{"step": "H2(g) → H2*", "times": "25/2", "rev-vdW-DF2": [-0.05, 0.0, 5.8, 5.7, 5.7], "r²SCAN+rVV10": [-0.07, 0.0, 5.8, 5.7, 5.7], "optB88-vdW": [-0.06, 0.0, 5.8, 5.7, 5.7], "RPBE": [0.03, 0.03, 5.8, 5.7, 5.7]}, {"step": "CF* → C* + F*", "times": "5", "rev-vdW-DF2": [0.0, 1.31, -0.5, 1.9, 3.5], "r²SCAN+rVV10": [1.4, -1.5, 1.1, 2.9], "optB88-vdW": [-0.03, 1.28, -0.3, 2.1, 3.7], "RPBE": [0.1, 1.34, -0.9, 1.6, 3.3], "bonds_at_the_saddle": "C–F 1.84 Å", "log10_prefactor": 13.4}, {"step": "H2* → 2 H*, with no saddle by assumption", "times": "25/2", "note": "Many starts of H2* fell apart as they relaxed on the learned potential PET-MAD, so the simulation lets it split and rejoin with no saddle, beside any path that has one. DFT didn't test that.", "reaction_energy_eV": {"rev-vdW-DF2": -1.24, "r²SCAN+rVV10": -1.51, "optB88-vdW": -1.13, "RPBE": -1.04}}, {"step": "C* + H* → CH*", "times": "5", "rev-vdW-DF2": [-0.09, 0.95, 3.2, 4.9, 6.2], "r²SCAN+rVV10": [-0.01, 1.04, 2.1, 4.1, 5.5], "optB88-vdW": [-0.13, 0.96, 3.1, 4.9, 6.1], "RPBE": [-0.14, 0.94, 3.3, 5.0, 6.2], "bonds_at_the_saddle": "C–H 1.46 Å", "log10_prefactor": 13.3}, {"step": "CH* + H* → CH2*", "times": "5", "rev-vdW-DF2": [0.81, 1.09, 1.9, 3.9, 5.3], "r²SCAN+rVV10": [0.95, 1.15, 1.2, 3.3, 4.8], "optB88-vdW": [0.68, 1.08, 1.9, 3.9, 5.3], "RPBE": [0.71, 1.07, 2.0, 4.0, 5.4], "bonds_at_the_saddle": "C–H 1.45 Å", "log10_prefactor": 13.4}, {"step": "CH2* + H* → CH3*", "times": "5", "rev-vdW-DF2": [0.41, 0.53, 7.2, 8.3, 9.0], "r²SCAN+rVV10": [0.46, 0.58, 6.7, 7.9, 8.7], "optB88-vdW": [0.39, 0.54, 7.2, 8.2, 9.0], "RPBE": [0.36, 0.51, 7.5, 8.5, 9.2], "bonds_at_the_saddle": "C–H 1.55 Å", "log10_prefactor": 12.9}, {"step": "CH3* + H* → CH4*", "times": "5", "rev-vdW-DF2": [0.41, 0.77, 5.6, 7.1, 8.2], "r²SCAN+rVV10": [0.62, 0.89, 4.2, 6.0, 7.3], "optB88-vdW": [0.26, 0.72, 6.0, 7.5, 8.5], "RPBE": [-0.02, 0.63, 7.0, 8.3, 9.3], "bonds_at_the_saddle": "C–H 1.43 Å", "log10_prefactor": 13.8}, {"step": "CH4* → CH4(g)", "times": "5", "rev-vdW-DF2": [0.14, 0.14, 11.2, 11.3, 11.3], "r²SCAN+rVV10": [0.2, 0.2, 10.6, 10.8, 10.9], "optB88-vdW": [0.18, 0.18, 10.8, 11.0, 11.1], "RPBE": [-0.11, 0.0, 13.0, 13.1, 13.1], "log10_prefactor": 12.6}, {"step": "F* + H* → HF*", "times": "5", "values": "as above"}, {"step": "HF* → HF(g)", "times": "5", "values": "as above"}]}]}, "competing_reactions": {"fastest_steps_of_each_reactant_and_ligand": {"Ir(hfac)(CO)2*": [{"step": "Ir(hfac)(CO)2* → Ir(hfac)(CO)* + CO*, with no saddle by assumption", "values": "as above"}, {"step": "Ir(hfac)(CO)2* → Ir(hfac)(CO)* + CO*", "rev-vdW-DF2": [11.3, 11.5, 11.7], "r²SCAN+rVV10": [-0.99, 0.11, 11.6, 11.8, 12.0], "optB88-vdW": [-0.78, 0.13, 11.4, 11.7, 11.8], "RPBE": [-0.8, 0.12, 11.5, 11.7, 11.9], "bonds_at_the_saddle": "Ir–C 2.52 Å", "log10_prefactor": 12.8}, {"step": "Ir(hfac)(CO)2* → Ir(CF3C(O)CC(CF3)O)(CO)2* + H*", "rev-vdW-DF2": [0.6, 7.8, 8.7, 9.3], "r²SCAN+rVV10": [-0.55, 0.55, 8.3, 9.1, 9.7], "optB88-vdW": [-0.33, 0.74, 6.4, 7.5, 8.3], "RPBE": [-0.29, 5.4, 6.7, 7.6], "bonds_at_the_saddle": "C–H 1.50 Å", "log10_prefactor": 14.0}, {"step": "Ir(hfac)(CO)2* → Ir(hfac)(CO)2(g)", "rev-vdW-DF2": [3.51, 3.51, -18.6, -12.1, -7.6], "r²SCAN+rVV10": [4.24, 4.24, -26.4, -18.6, -13.1], "optB88-vdW": [3.48, 3.48, -18.3, -11.9, -7.4], "RPBE": [0.96, 0.96, 8.5, 10.3, 11.5], "log10_prefactor": 18.8}], "H2*": [{"step": "H2* → 2 H*, with no saddle by assumption", "values": "as above"}, {"step": "H2* → H2(g)", "rev-vdW-DF2": [0.05, 0.05, 11.7, 11.6, 11.6], "r²SCAN+rVV10": [0.07, 0.07, 11.5, 11.5, 11.4], "optB88-vdW": [0.06, 0.06, 11.5, 11.5, 11.5], "RPBE": [-0.03, 0.0, 12.6, 12.3, 12.2], "log10_prefactor": 12.1}], "CO*": [{"step": "CO* → CO(g)", "rev-vdW-DF2": [2.24, 2.24, -7.5, -3.5, -0.7], "r²SCAN+rVV10": [2.48, 2.48, -10.0, -5.6, -2.5], "optB88-vdW": [2.2, 2.2, -7.1, -3.2, -0.4], "RPBE": [1.87, 1.87, -3.6, -0.3, 2.0], "log10_prefactor": 16.2}, {"step": "CO* → C* + O*", "rev-vdW-DF2": [0.7, 2.12, -10.3, -6.5, -3.8], "r²SCAN+rVV10": [0.64, 2.19, -11.0, -7.1, -4.3], "optB88-vdW": [0.81, 2.15, -10.7, -6.8, -4.0], "RPBE": [1.04, 2.48, -14.2, -9.7, -6.5], "bonds_at_the_saddle": "C–O 2.00 Å", "log10_prefactor": 12.1}], "hfac*": [{"step": "hfac* → CHC(CF3)O* + CF3CO*", "rev-vdW-DF2": [-0.63, 0.58, 7.2, 8.2, 9.0], "r²SCAN+rVV10": [-0.76, 0.59, 7.1, 8.1, 8.9], "optB88-vdW": [-0.58, 0.59, 7.1, 8.2, 8.9], "RPBE": [-0.61, 0.5, 8.1, 9.0, 9.6], "bonds_at_the_saddle": "C–C 2.03 Å", "log10_prefactor": 13.3}, {"step": "hfac* → CF3C(O)CC(CF3)O* + H*", "rev-vdW-DF2": [-0.17, 0.81, 5.9, 7.2, 8.1], "r²SCAN+rVV10": [-0.36, 0.73, 6.8, 7.9, 8.7], "optB88-vdW": [-0.08, 0.91, 4.9, 6.4, 7.4], "RPBE": [-0.03, 0.89, 5.2, 6.6, 7.6], "bonds_at_the_saddle": "C–H 1.36 Å", "log10_prefactor": 14.4}]}, "the_precursor_alone": {"about": "One dose and purge of the precursor on the clean face at 400 °C, in rev-vdW-DF2's simulation.", "gases_given_off_less_taken_up_per_nm2": {"CO2(g)": 4.1, "Ir(hfac)(CO)2(g)": -2.1, "HF(g)": 2.1, "CO(g)": 0.13}, "left_on_each_nm2": {"CF*": 10}, "one_of_its_routes": "Ir(hfac)(CO)2(g) → Ir(s) + 2 CO2(g) + HF(g) + 5 CF*", "steps": [{"step": "Ir(hfac)(CO)2(g) → Ir(hfac)(CO)2*", "values": "as above"}, {"step": "Ir(hfac)(CO)2* → Ir(hfac)(CO)* + CO*, with no saddle by assumption", "values": "as above"}, {"step": "Ir(hfac)(CO)* → Ir(hfac)* + CO*", "values": "as above"}, {"step": "Ir(hfac)* → Ir(CF3C(O)CC(CF3)O)* + H*", "values": "as above"}, {"step": "Ir(CF3C(O)CC(CF3)O)* → Ir* + CF3C(O)CC(CF3)O*", "values": "as above"}, {"step": "CF3C(O)CC(CF3)O* → CC(CF3)O* + CF3CO*", "values": "as above"}, {"step": "CC(CF3)O* → CF3CO* + C*", "values": "as above"}, {"step": "CF3CO* → CCF3* + O*", "times": "2", "values": "as above"}, {"step": "CCF3* → CCF2* + F*", "times": "2", "values": "as above"}, {"step": "CCF2* → CCF* + F*", "times": "2", "values": "as above"}, {"step": "CCF* → CF* + C*", "times": "2", "values": "as above"}, {"step": "CO* + O* → CO2*", "times": "2", "values": "as above"}, {"step": "CO2* → CO2(g)", "times": "2", "values": "as above"}, {"step": "C* + F* → CF*", "times": "3", "values": "as above"}, {"step": "F* + H* → HF*", "values": "as above"}, {"step": "HF* → HF(g)", "values": "as above"}, {"step": "Ir* → Ir(s)", "values": "as above"}]}, "by_thermodynamics": {"about": "Each reactant's most favourable overall reaction by itself or with the film, whatever its rate, among the calculated solids and this network's gases, by rev-vdW-DF2's free energy at 300 °C.", "Ir(hfac)(CO)2": {"reaction": "Ir(hfac)(CO)2(g) → 5/6 IrF6(s) + 1/6 Ir(s) + 5 C(s) + 2 CO2(g) + HF(g)", "electronic energy, and free energy at 200, 300 and 400 °C with each gas at 1 bar, in eV": {"rev-vdW-DF2": [-0.59, -1.8, -2.03, -2.26], "r²SCAN+rVV10": [-0.62, -1.82, -2.05, -2.28], "optB88-vdW": [-0.9, -2.1, -2.33, -2.56], "RPBE": [0.02, -1.19, -1.42, -1.65]}, "agreement": "The functionals agree on the sign at 300 °C, where they differ by up to 0.91 eV, or 46% of its mean size."}, "H2": "none"}, "decomposition_in_the_gas": {"method": "Single points in Gaussian bases in our DFT code, on PBE0-D3(BJ) structures, for the single steps that a search with the learned potential OrbMol-v2 found likeliest. Saddles have transition-state theory's rates, and bonds that break without one a ceiling, from rejoining at every collision. The rates are for 10 Pa of the vapour in 100 Pa of N2, and are forward ones alone, so less is lost where the products rejoin. Surfaces, chains and routes of several steps aren't counted, and can be far faster. Against 5 measured rates of silanes' and aluminium alkyls' eliminations at high pressure, the rates were off by a mean factor of 18.1 in ωB97M-V, 19.8 in PBE0-D3(BJ) and 86.0 in r²SCAN-D4. As free-energy barriers, in ωB97M-V, 8 differences between them of over 0.2 eV (0.68 on average) were 29% off, and 100% had the right sign. So ωB97M-V missed our pass mark (tenfold, with differences under 50% off and 85% right in sign). No transition metal's rate was checked, nor the slowing at low pressure. These rates aren't in the simulation.", "Ir(hfac)(CO)2": {"fastest_at_400_°C": "Ir(hfac)(CO)2 → Ir(hfac)(CO) + CO", "log10 of a ceiling on the calculated channels' forward rate per second at 200, 300 and 400 °C": {"ωB97M-V": [-11.9, -6.6, -2.9], "PBE0-D3(BJ)": [-14.6, -9.0, -4.9], "r²SCAN-D4": [-12.3, -7.7, -4.5], "ωB97M(2)": [-13.8, -8.2, -4.3], "CCSD(T)": [-13.0, -7.5, -3.6]}}, "H2": {"fastest_at_400_°C": "H2 → 2 H", "log10 of a ceiling on the calculated channels' forward rate per second at 200, 300 and 400 °C": {"ωB97M-V": [-39.8, -31.6, -25.8], "PBE0-D3(BJ)": [-38.0, -30.1, -24.5], "r²SCAN-D4": [-39.4, -31.3, -25.6], "ωB97M(2)": [-39.8, -31.6, -25.8], "CCSD(T)": [-40.2, -31.9, -26.1]}}}}, "simulated_growth": {"about": "Simulated every 25 °C. Growth is the metal's atoms a nm² in the last cycle, and counts from 0.15. It's unlimited, as in chemical vapour deposition, if it's over 30 or if a dose of the precursor by itself still deposits over a quarter as much after 200 to 1,900 s of it, on the shared steps, which lack any traps or routes that this cycle's add. That deposit may then still be changing, by tenfold or more. What one reactant deposits otherwise is named at about that share, and etching is a net loss of the metal. Such rates assume an endless supply of gas. Self-limited growth needn't be saturated, since the cycle may clear the residues that stop a reactant by itself. A window is where growth is self-limited, the metal's share of the deposit is within 9 at.% of the film's, the precursor doesn't go on depositing with its residues, and no foreign solid is named. One is named only if it's favoured at the end of every dose (in unlimited growth, of the precursor's), among the elements and the incomplete set of compounds, nearly all binary, that were calculated. The face also has to hold over one atom a nm² of each of its foreign elements, even if only in whole ligands, so a solid may be favoured within a window too. Of several, the one that gains most for each of its atoms is named, though another may be more stable. All four functionals put every checked deposition from a halide, a carbonyl or RuO4 too far uphill, by about half of its enthalpy's mean size, so a lack of growth, or etching, may be false even where they agree.", "doubt": "The precursor's carbon has no sink in the model's main runs, so any that stays shuts the face, and limits the growth by assumption. A lack of deposition by the precursor alone, or a window's upper end, is therefore no sign that it's stable. In the other limit, if its carbon can also become graphite with no barrier, which may be too easy, the precursor alone still stops up to 650 °C in rev-vdW-DF2. Other residues, or fragments that don't reach bare C, can still shut the face, so that is no sign of stability either.", "rev-vdW-DF2": {"outcomes": {"50 to 100 °C": "no growth of Ir, with solid C favoured", "125 to 225 °C": "no growth of Ir", "250 to 650 °C": "self-limited growth"}, "°C": [100, 150, 200, 250, 300, 350, 400], "Ir in a cycle": [0.0085, 0, 0.057, 0.19, 0.45, 0.74, 0.91], "Ir from the precursor alone, with no sink for its carbon": [0, 0, 0, 0, 0, 0, 0], "Ir from the precursor alone, if its residues can form solids, and its carbon graphite, with no barrier": [0, 0.01, 0, 0, 0, 0, 0], "C left in broken ligands by its first dose": [9.4, 9.5, 10, 11, 10, 10, 10], "at_225_°C_where_the_cycles_give_no_growth": {"left_on_each_nm2": {"C*": 5.2, "CF*": 2.0}, "most_limiting_step": "CH3* + H* → CH4*, in the dose and purge of H2. Its barrier on the bare face is 0.77 eV. Made ten times faster both ways, it raises the growth a few cycles later from 0.11 to 0.35, the most of 25 tried that pile up no residue. Over the last 20 of 200 more cycles the mean growth is 0.35 with that haste, and 0.11 without."}}, "r²SCAN+rVV10": {"outcomes": {"50 to 200 °C": "no growth of Ir", "225 to 650 °C": "self-limited growth"}, "°C": [100, 150, 200, 250, 300, 350, 400], "Ir in a cycle": [0, 0.0073, 0.036, 0.42, 0.87, 1.2, 1.3], "Ir from the precursor alone, with no sink for its carbon": [0, 0.0055, 0, 0, 0, 0, 0], "Ir from the precursor alone, if its residues can form solids, and its carbon graphite, with no barrier": [0, 0, 0, 0, 0, 0, 0], "still_changing_in_the_last_cycle": "175 °C", "earlier_cycles_that_did_grow_where_the_last_doesn't,_if_ten_or_more": {"200 °C": 17}, "C left in broken ligands by its first dose": [8.6, 8.9, 9.7, 9.9, 10, 10, 10], "at_200_°C_where_the_cycles_give_no_growth": {"left_on_each_nm2": {"CF*": 9.7, "H*": 9.6, "C*": 0.24}, "most_limiting_step": "CF* → C* + F*, in the dose and purge of H2. Its barrier on the bare face is 1.40 eV. Made ten times faster both ways, it raises the growth a few cycles later from 0.036 to 0.088, the most of 28 tried that pile up no residue. Over the last 20 of 200 more cycles the mean growth is 0.2 with that haste, and 0.035 without."}}, "optB88-vdW": {"outcomes": {"50 to 125 °C": "no growth of Ir, with solid C favoured", "150 to 200 °C": "no growth of Ir", "225 to 475 °C": "self-limited growth", "500 to 650 °C": "self-limited growth, with solid C favoured"}, "°C": [100, 150, 200, 250, 300, 350, 400], "Ir in a cycle": [0, 0, 0.094, 0.44, 1.0, 1.3, 1.3], "Ir from the precursor alone, with no sink for its carbon": [0, 0, 0, 0, 0, 0, 0], "Ir from the precursor alone, if its residues can form solids, and its carbon graphite, with no barrier": [0, 0, 0, 0, 0, 0, 0], "C left in broken ligands by its first dose": [9.5, 9.4, 11, 11, 11, 11, 11], "at_200_°C_where_the_cycles_give_no_growth": {"left_on_each_nm2": {"CF*": 5.9, "C*": 2.6}, "most_limiting_step": "CH3* + H* → CH4*, in the dose and purge of H2. Its barrier on the bare face is 0.72 eV. Made ten times faster both ways, it raises the growth a few cycles later from 0.094 to 0.26, the most of 25 tried that pile up no residue. Over the last 20 of 200 more cycles the mean growth is 0.26 with that haste, and 0.094 without."}}, "RPBE": {"outcomes": {"50 to 225 °C": "no growth of Ir", "250 to 300 °C": "no growth of Ir, with solid C favoured", "325 to 575 °C": "self-limited growth, with solid C favoured", "600 to 650 °C": "self-limited growth"}, "°C": [100, 150, 200, 250, 300, 350, 400], "Ir in a cycle": [0, 0.0063, 0.015, 0.086, 0.22, 0.27], "Ir from the precursor alone, with no sink for its carbon": [0, 0, 0, 0, 0, 0, 0], "Ir from the precursor alone, if its residues can form solids, and its carbon graphite, with no barrier": [0, 0, 0, 0, 0, 0, 0], "C left in broken ligands by its first dose": [6.1, 8.7, 9.3, 10, 9.7, 8.9, 8.4], "at_300_°C_where_the_cycles_give_no_growth": {"left_on_each_nm2": {"C*": 6.4}, "most_limiting_step": "CH3* + H* → CH4*, in the dose and purge of H2. Its barrier on the bare face is 0.63 eV. Made ten times faster both ways, it raises the growth a few cycles later from 0.15 to 0.77, the most of 26 tried that pile up no residue. Over the last 20 of 200 more cycles the mean growth is 0.77 with that haste, and 0.15 without."}}, "rev-vdW-DF2, if every adsorbate crowds every other": {"50 to 150 °C": "no growth of Ir, with solid C favoured", "175 °C": "no growth of Ir", "200 to 275 °C": "no growth of Ir, with solid C favoured", "300 to 325 °C": "self-limited growth, with solid C favoured", "350 to 650 °C": "self-limited growth"}}, "one_simulated_cycle": {"about": "Cycle 8 of rev-vdW-DF2's simulation at 325 °C, on each nm². Only the largest amounts are given.", "doses": [{"dose": "Ir(hfac)(CO)2", "gases_given_off_less_taken_up": {"CO2(g)": 1.1, "Ir(hfac)(CO)2(g)": -0.61, "CO(g)": 0.19, "H2(g)": 0.084, "H2O(g)": 0.0063}, "left_after_its_purge": {"C*": 4.6, "CF*": 3.2, "CCF*": 0.063}}, {"dose": "H2", "gases_given_off_less_taken_up": {"H2(g)": -7.5, "HF(g)": 3.2, "CH4(g)": 3.0}, "left_after_its_purge": {"C*": 5.0}}]}, "simulated_window_up_to_400_°C": {"rev-vdW-DF2": "250 to 400 °C", "r²SCAN+rVV10": "225 to 400 °C", "optB88-vdW": "225 to 400 °C", "RPBE": "none", "agreement": "The functionals disagree on whether there is one.", "rev-vdW-DF2, if every adsorbate crowds every other": "350 to 400 °C", "rev-vdW-DF2, if the steps whose tops weren't found have no barrier": "250 to 400 °C", "what the precursor's own deposition leaves of each window if its carbon can also become graphite with no barrier": {"rev-vdW-DF2": "250 to 400 °C", "r²SCAN+rVV10": "225 to 400 °C", "optB88-vdW": "225 to 400 °C"}, "caveat": "Within rev-vdW-DF2's window, a long dose of the precursor by itself favours solid C. It might go on decomposing on that solid, which the model can't show, so a real window may end far lower.", "solids_within_a_cycle": "At 325 °C rev-vdW-DF2 favours solid C after Ir(hfac)(CO)2, by 0.77 eV an atom. The model keeps such atoms on top, for another dose to remove, so a real film may be less pure, or that solid.", "self-limited growth, without the window's other conditions": {"rev-vdW-DF2": "250 to 400 °C", "r²SCAN+rVV10": "225 to 400 °C", "optB88-vdW": "225 to 400 °C", "RPBE": "325 to 400 °C"}}}